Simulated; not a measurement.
{"formula": "Sm3Zn11", "space_group": "Immm", "property": "orbital make-up of the electronic states", "method": {"name": "r²SCAN, with Löwdin's projections of the states", "program": "our DFT code", "known_error": "In our tests on 61 crystals, our DFT code and VASP agreed within 0.05 eV on a centre and 1 point on a share nine times in ten, but another choice of orbitals often changes a share by 10 to 60% of itself, and typically moves a centre by 0.1 eV, or by 0.3 for an early metal's d and 0.7 for a metal's p."}, "notes": ["Our DFT code projects the states on free atoms' orbitals, made orthogonal by Löwdin's method, and our own script averages over energy, so counts and shares are approximate.", "A shell's centre is the mean energy of the middle 80% of its filled states, over all its element's atoms, and its marks are the means around their 10% and 90% points. Its count includes its share of the bonds, so a formally empty shell has one too.", "In our tests against measurement (in arXiv:1505.05245 and arXiv:2007.11150), r²SCAN put the d states of Zn and Cd 1.6 to 3.2 eV too high.", "Energies are from the Fermi level, and states are counted down to −17 eV. A shell may have gaps between its marks, so its centre is a mean and needn't be a level. Weight in a distant band can pull a mark far out, and the centre too.", "Densities of states are of both spins, and are converged to about 5%, except beside narrow peaks and in dips. Those at the Fermi level are averaged over about 0.1 eV, so beside a steep edge they take in its tail.", "The d shell of Sm is wide enough to take in part of the neighbours' states, so its weight in the filled states and at the Fermi level can be too high.", "The remaining notes are on the crystal's structure and ground state.", "Sm is calculated as trivalent, with its 4f electrons held in the core, so their moment and levels are left out. Its PAW file is pslibrary's, regenerated with an added f projector that was set by agreement with VASP."], "caution": "Some of these results are doubtful; see the notes after them.", "values": {"filled_shells": {"Sm 5d": {"electrons_per_atom": 3.1, "centre_eV": -2.08, "lower_mark_eV": -6.2, "upper_mark_eV": -0.2}, "Zn 3d": {"electrons_per_atom": 10.0, "centre_eV": -7.45, "lower_mark_eV": -7.9, "upper_mark_eV": -6.9}}, "states_at_the_fermi_level_per_eV_per_atom": 0.44, "mean_states_per_eV_per_atom_in_ranges_from_the_fermi_level": {"−1.5 to 0 eV": 0.48, "−0.3 to 0 eV": 0.53, "0 to 0.3 eV": 0.4, "0 to 1.5 eV": 0.35}, "shares_at_the_fermi_level_percent": {"Sm 5d": 53, "Zn 3d": 2, "the rest": 45}, "states_at_the_fermi_level_per_eV_per_atom_of_its_element": {"Sm 5d": 1.08, "Zn 3d": 0.01}}, "structure": {"cell": {"a": 4.393, "b": 8.758, "c": 13.071}, "sites": [["Sm", "2a", 0, 0, 0], ["Sm", "4i", 0, 0, 0.2946], ["Zn", "2d", 0.5, 0, 0.5], ["Zn", "4h", 0, 0.1826, 0.5], ["Zn", "8l", 0, 0.2824, 0.1398], ["Zn", "8l", 0, 0.3592, 0.3438]], "relaxed_in": "r²SCAN", "starting_structure": "a calculated one from the Materials Project"}, "ground_state": {"method": "r²SCAN", "program": "our DFT code", "energy_above_hull_meV_per_atom": 1, "magnetic_order_without_4f_moments": "none"}, "notes_on_the_results": {"notes": ["Within 1.5 eV of the Fermi level the density of states, per eV and atom and averaged over about 0.1 eV, is highest (0.59) at −1.05 eV. It stays above half of that from −1.93 to +0.72 eV, which reaches beyond those 1.5 eV. Within 1.5 eV of the Fermi level it is lowest (0.27) at +0.80 eV.", "The rest of the states lies in shells that aren't named, such as most elements' outer s, or in no orbital, as between the atoms. At the Fermi level it is so large that the named shells are a poor description. Most metals' empty p shells aren't projected on, so their neighbours' counts and shares take in part of that weight."]}, "run_times": {"this_property": ["Our DFT code, r²SCAN single point with density of states (14 atoms, 9×9×9 k-mesh, 17×17×17 k-mesh for the density of states): 1.9 min on 16 vCPUs (AMD EPYC)."]}}